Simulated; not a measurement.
{"material": "ZrO2 with Ge on 6.25% of the cation sites and uncompensated vacancies on 3.12% of the O sites, stress-free", "wanted": "its permittivity, stiffness and piezoelectric constants", "series": ["ZrO2 with 2 Ge on cation sites and n uncompensated anion vacancies, in a cell of 32 formula units, stress-free: the number n changes", "Fluorite oxides with 2 Ge on cation sites and 2 uncompensated anion vacancies, in a cell of 32 formula units, stress-free: the host changes", "ZrO2 with 2 X on cation sites and 2 uncompensated anion vacancies, in a cell of 32 formula units, stress-free: the element X changes", "ZrO2 with n Ge on cation sites and 2 uncompensated anion vacancies, in a cell of 32 formula units, stress-free: the number n changes"], "method": "Plane-wave PAW DFT in our DFT code, at 0 K, in a neutral periodic cell of 32 formula units, Zr30Ge2O62, with a smooth cutoff centred at 570 eV (510 in HSE06). Structures were searched with the learned potential PET-MAD, and relaxed on the forces of r²SCAN+rVV10. The cations are in one fixed quasi-random arrangement. Vacancies and guest anions are on the lowest sites that a search of each stress-free phase found. The search for the tetragonal phase leans against forms in which Hf and Zr lose their eighth bond, so such a form can lie lower. The cell's edges are relaxed and its angles held, but for the monoclinic one. Values in r²SCAN, PBEsol, LDA and HSE06 are each relaxed again in that functional, on its own lattice. Gaps are between the last filled and the first empty level on four k-points that include Γ, after a search for lower electronic states. Optical permittivities and Born charges are by perturbation theory, on k-points that our DFT code refines. The ions' harmonic response, the stiffness and the Berry phases are by finite differences on the k-point (¼, ¼, ¼), and in HSE06 on those four points.", "definitions": "Permittivities are relative and at fixed strain, stiffnesses are at fixed field, and piezoelectric constants are the proper ones. All are those of one domain, with no part from moving walls, hopping defects or a change of phase. Axes 1, 2 and 3 are x, y and z, which lie along or near each cell's a, b and c. In the polar phase a is the long axis, and c points along the polarisation as counted from the fluorite structure. The tetragonal phase has a cell like the fluorite's, and its fourfold axis is that of its largest shift, which is usually a. d33f is along c, with the plane across it clamped. A mean is a third of the trace. The effective polar frequency is that at which one vibration with all the Born charges' strength would give the ions' part of the permittivity. The shifts are means along axis 3, for a field or a strain along it, and linearity is tested only there. Coordinations are Hoppe's effective ones.", "known_errors": ["Mean errors of r²SCAN+rVV10 against measurements at room temperature, with marks that were set beforehand: monoclinic and polar fluorites' static permittivity, 17% on 4 values (mark 25%); bulk yttria-stabilised zirconia's static permittivity, 21% on 4 values (mark 20%) and 44% on 1 change with doping, which misses; doped tetragonal and cubic films' static permittivity, 41% on 6 values (mark 25%), which misses; yttria-stabilised zirconia's optical permittivity, 9% on 1 value (mark 10%).", "For HfO2 and its alloys alone, the sizes were off by these amounts: static permittivity −31 to +145% (8 values).", "For ZrO2 and its alloys alone, the sizes were off by these amounts: static permittivity −11 to +27% (6 values); optical permittivity +9% (1 value).", "Laboratories differ by up to about half on these permittivities. Stiffnesses, piezoelectric constants, strained films and uncompensated vacancies weren't checked against measurements.", "Against denser k-meshes, in one or two doped cells, the semilocal permittivities, stiffnesses and e33 moved by 0.2% at most, and the shears' e by under 2%, but the one k-point splits tetragonal HfO2's two equal principal values by up to 6%.", "In 16 polar cells VASP, along our DFT code's patterns of shifts, differed on average by 2.9% in the ions' part of ε33, 3.7% in e33 and 0.6% in C33.", "In 3 doped hafnias, the standard deviation between two or three quasi-random arrangements was 0 to 2% in the monoclinic phase's mean static permittivity, 1 to 5% in the polar one's, 18 to 39% in the tetragonal one's and 7 to 43% in e33.", "In 5 doped zirconias, the standard deviation between two or three quasi-random arrangements was 0 to 1% in the monoclinic phase's mean static permittivity, 1 to 10% in the polar one's, 2 to 7% in the tetragonal one's and 3 to 32% in e33."], "doubts": ["Some of these results are doubtful; see the notes after them."], "phases": {"polar orthorhombic (Pca2₁)": {"mean_static_permittivity": {"r²SCAN+rVV10": 26.4, "r²SCAN": 26.1, "PBEsol": 30.9, "LDA": 30.0, "HSE06": 25.1}, "static_permittivity_11_22_33": {"r²SCAN+rVV10": [25.1, 25.9, 28.3], "r²SCAN": [23.4, 26.7, 28.3], "PBEsol": [32.3, 29.3, 30.9], "LDA": [32.7, 26.9, 30.5], "HSE06": [22.3, 25.7, 27.2]}, "mean_optical_permittivity": {"r²SCAN+rVV10": 5.1, "r²SCAN": 5.06, "PBEsol": 5.59, "LDA": 5.6, "HSE06": 4.7}, "e33_C_per_m2": {"r²SCAN+rVV10": -1.94, "r²SCAN": -1.49, "PBEsol": -1.77, "LDA": -2.8, "HSE06": -1.34}, "e31_C_per_m2": {"r²SCAN+rVV10": -2.02, "r²SCAN": -1.95, "PBEsol": -2.01, "LDA": -2.43, "HSE06": -1.96}, "e32_C_per_m2": {"r²SCAN+rVV10": -2.18, "r²SCAN": -1.91, "PBEsol": -2.24, "LDA": -2.68, "HSE06": -1.78}, "e15_C_per_m2": {"r²SCAN+rVV10": -0.49, "r²SCAN": -0.39, "PBEsol": -0.63, "LDA": -0.84, "HSE06": -0.39}, "e24_C_per_m2": {"r²SCAN+rVV10": 0.65, "r²SCAN": 0.64, "PBEsol": 0.68, "LDA": 0.65, "HSE06": 0.56}, "d33_pm_per_V": {"r²SCAN+rVV10": -3.9, "r²SCAN": -2.3, "PBEsol": -3.4, "LDA": -7.7, "HSE06": -1.8}, "d31_pm_per_V": {"r²SCAN+rVV10": -4.1, "r²SCAN": -4.6, "PBEsol": -4.1, "LDA": -5.1, "HSE06": -5.0}, "d32_pm_per_V": {"r²SCAN+rVV10": -4.2, "r²SCAN": -3.5, "PBEsol": -4.8, "LDA": -5.5, "HSE06": -3.0}, "d15_pm_per_V": {"r²SCAN+rVV10": -6.6, "r²SCAN": -5.5, "PBEsol": -9.0, "LDA": -12.2, "HSE06": -5.6}, "d24_pm_per_V": {"r²SCAN+rVV10": 8.2, "r²SCAN": 8.2, "PBEsol": 9.2, "LDA": 7.9, "HSE06": 7.0}, "d33f_pm_per_V": {"r²SCAN+rVV10": -6.17, "r²SCAN": -4.58, "PBEsol": -5.94, "LDA": -9.96, "HSE06": -3.93}, "C11_C22_C33_GPa": {"r²SCAN+rVV10": [312, 328, 312], "r²SCAN": [301, 335, 323], "PBEsol": [304, 314, 297], "LDA": [304, 312, 287], "HSE06": [300, 350, 337]}, "C23_C13_C12_GPa": {"r²SCAN+rVV10": [97, 77, 108], "r²SCAN": [105, 80, 108], "PBEsol": [96, 79, 106], "LDA": [80, 62, 99], "HSE06": [109, 80, 108]}, "C44_C55_C66_GPa": {"r²SCAN+rVV10": [80, 75, 100], "r²SCAN": [78, 70, 94], "PBEsol": [74, 71, 95], "LDA": [77, 78, 102], "HSE06": [80, 69, 95]}, "Hill_bulk_and_shear_moduli_GPa": {"r²SCAN+rVV10": [168, 94], "r²SCAN": [171, 91], "PBEsol": [163, 89], "LDA": [151, 94], "HSE06": [175, 93]}, "gap_eV": {"r²SCAN+rVV10": 2.88, "r²SCAN": 2.97, "PBEsol": 2.44, "LDA": 2.33, "HSE06": 3.73}, "lattice_constants_A": {"r²SCAN+rVV10": [5.287, 5.049, 5.109], "r²SCAN": [5.306, 5.063, 5.126], "PBEsol": [5.269, 5.04, 5.097], "LDA": [5.221, 5.003, 5.052], "HSE06": [5.289, 5.05, 5.113]}, "what_explains_them_in_r²SCAN+rVV10": {"volume_per_cation_site_A3": 34.1, "density_g_per_cm3": 5.895, "by_element": {"Ge": {"coordination": 2.7, "bond_A": 1.944, "bader_charge_e": 1.34, "mean_born_charge_e": 2.86, "shift_against_O_pm_per_MV_per_cm": 1.11, "shift_against_O_pm_per_percent_of_strain": -5.55}, "Zr": {"coordination": 6.5, "bond_A": 2.138, "bader_charge_e": 2.68, "mean_born_charge_e": 5.38, "shift_against_O_pm_per_MV_per_cm": 0.95, "shift_against_O_pm_per_percent_of_strain": -1.16}, "O": {"coordination": 3.3, "bond_A": 2.13, "bader_charge_e": -1.34, "mean_born_charge_e": -2.69}}, "largest_shear_stress_that_the_held_shape_leaves_GPa": 0.7, "anions'_mean_polar_shift_A": 0.236, "vacancies'_and_guest_anions'_sites": [{"what": "anion vacancy", "bonded_sites": ["Ge", "Zr", "Zr"], "nearest_dopant_A": 2.0, "nearest_vacancy_A": 7.0}, {"what": "anion vacancy", "bonded_sites": ["Ge", "Zr", "Zr"], "nearest_dopant_A": 2.0, "nearest_vacancy_A": 7.0}], "effective_polar_frequency_per_cm": 293, "ions'_part_of_the_permittivity_33": {"linear": 23.3, "between fields of ±1 MV/cm": 23.3}, "with_the_ions_clamped": {"e33_C_per_m2": 0.64, "C33_GPa": 405}, "ions'_part_of_e33_C_per_m2": {"linear": -2.57, "between strains of ±0.5%": -2.59}}}, "tetragonal (P4₂/nmc)": {"mean_static_permittivity": {"r²SCAN+rVV10": 39.7, "r²SCAN": 42.2, "PBEsol": 41.9, "LDA": 37.1, "HSE06": 35.5}, "static_permittivity's_principal_values": {"r²SCAN+rVV10": [20.1, 46.3, 52.8], "r²SCAN": [19.9, 49.7, 57.1], "PBEsol": [21.5, 49.0, 55.2], "LDA": [22.0, 40.6, 48.6], "HSE06": [19.4, 39.9, 47.3]}, "mean_optical_permittivity": {"r²SCAN+rVV10": 5.2, "r²SCAN": 5.16, "PBEsol": 5.69, "LDA": 5.7, "HSE06": 4.79}, "Hill_bulk_and_shear_moduli_GPa": {"r²SCAN+rVV10": [177, 43]}, "gap_eV": {"r²SCAN+rVV10": 3.02, "r²SCAN": 3.02, "PBEsol": 2.69, "LDA": 2.62, "HSE06": 3.78}, "lattice_constants_A": {"r²SCAN+rVV10": [5.191, 5.083, 5.082], "r²SCAN": [5.215, 5.095, 5.094], "PBEsol": [5.169, 5.073, 5.071], "LDA": [5.104, 5.034, 5.035], "HSE06": [5.206, 5.081, 5.085]}, "share_of_Hf_and_Zr_with_eight_bonds_of_those_that_vacancies_allow": {"r²SCAN+rVV10": 0.98, "r²SCAN": 0.89, "PBEsol": 0.98, "LDA": 1.0, "HSE06": 0.62}, "what_explains_them_in_r²SCAN+rVV10": {"volume_per_cation_site_A3": 33.52, "density_g_per_cm3": 5.998, "by_element": {"Ge": {"coordination": 3.1, "bond_A": 1.957, "bader_charge_e": 1.34, "mean_born_charge_e": 2.91, "shift_against_O_pm_per_MV_per_cm": 0.59}, "Zr": {"coordination": 6.4, "bond_A": 2.141, "bader_charge_e": 2.69, "mean_born_charge_e": 5.44, "shift_against_O_pm_per_MV_per_cm": 1.98}, "O": {"coordination": 3.2, "bond_A": 2.135, "bader_charge_e": -1.34, "mean_born_charge_e": -2.73}}, "largest_shear_stress_that_the_held_shape_leaves_GPa": 0.4, "anions'_mean_tetragonal_shift_along_a_b_c_A": [0.28, 0.0, 0.07], "vacancies'_and_guest_anions'_sites": [{"what": "anion vacancy", "bonded_sites": ["Ge", "Zr", "Zr", "Zr"], "nearest_dopant_A": 2.1, "nearest_vacancy_A": 5.7}, {"what": "anion vacancy", "bonded_sites": ["Ge", "Zr", "Zr", "Zr"], "nearest_dopant_A": 2.1, "nearest_vacancy_A": 5.7}], "effective_polar_frequency_per_cm": 233, "ions'_part_of_the_permittivity_33": {"linear": 46.7, "between fields of ±1 MV/cm": 46.7}}}, "monoclinic (P2₁/c)": {"mean_static_permittivity": {"r²SCAN+rVV10": 20.1, "r²SCAN": 20.4, "PBEsol": 21.3, "LDA": 20.1, "HSE06": 19.6}, "static_permittivity's_principal_values": {"r²SCAN+rVV10": [17.2, 20.8, 22.2], "r²SCAN": [17.5, 21.1, 22.4], "PBEsol": [18.4, 22.0, 23.4], "LDA": [17.4, 20.7, 22.1], "HSE06": [17.1, 20.1, 21.4]}, "mean_optical_permittivity": {"r²SCAN+rVV10": 4.98, "r²SCAN": 4.94, "PBEsol": 5.43, "LDA": 5.44, "HSE06": 4.59}, "Hill_bulk_and_shear_moduli_GPa": {"r²SCAN+rVV10": [174, 85]}, "gap_eV": {"r²SCAN+rVV10": 2.54, "r²SCAN": 2.56, "PBEsol": 2.17, "LDA": 2.12, "HSE06": 3.27}, "lattice_constants_A": {"r²SCAN+rVV10": [5.323, 5.136, 5.207], "r²SCAN": [5.348, 5.155, 5.211], "PBEsol": [5.314, 5.131, 5.196], "LDA": [5.265, 5.091, 5.162], "HSE06": [5.336, 5.149, 5.189]}, "what_explains_them_in_r²SCAN+rVV10": {"angles_deg": [90.0, 90.0, 98.6], "volume_per_cation_site_A3": 35.18, "density_g_per_cm3": 5.714, "by_element": {"Ge": {"coordination": 3.0, "bond_A": 1.963, "bader_charge_e": 1.37, "mean_born_charge_e": 2.86, "shift_against_O_pm_per_MV_per_cm": 0.69}, "Zr": {"coordination": 6.6, "bond_A": 2.136, "bader_charge_e": 2.68, "mean_born_charge_e": 5.31, "shift_against_O_pm_per_MV_per_cm": 0.58}, "O": {"coordination": 3.3, "bond_A": 2.131, "bader_charge_e": -1.34, "mean_born_charge_e": -2.66}}, "largest_shear_stress_that_the_held_shape_leaves_GPa": 0.2, "vacancies'_and_guest_anions'_sites": [{"what": "anion vacancy", "bonded_sites": ["Ge", "Zr", "Zr"], "nearest_dopant_A": 2.1, "nearest_vacancy_A": 4.8}, {"what": "anion vacancy", "bonded_sites": ["Ge", "Zr", "Zr"], "nearest_dopant_A": 2.0, "nearest_vacancy_A": 4.8}], "effective_polar_frequency_per_cm": 342, "ions'_part_of_the_permittivity_33": {"linear": 15.7, "between fields of ±1 MV/cm": 15.7}}}}, "changes": {"from": "ZrO2 with Ge on 6.25% of the cation sites, stress-free", "the polar phase's mean static permittivity": {"r²SCAN+rVV10": -0.6, "r²SCAN": -2.0, "PBEsol": 2.9, "LDA": 4.1, "HSE06": -2.0, "methods_agree_on_the_sign": "no"}, "the polar phase's e33, in C/m²": {"r²SCAN+rVV10": -0.05, "r²SCAN": 0.26, "PBEsol": -0.01, "LDA": -0.86, "HSE06": 0.38, "methods_agree_on_the_sign": "no"}, "the polar phase's d33 with its plane clamped, in pm/V": {"r²SCAN+rVV10": -1.21, "r²SCAN": 0.01, "PBEsol": -1.16, "LDA": -4.87, "HSE06": 0.47, "methods_agree_on_the_sign": "no"}, "the tetragonal phase's mean static permittivity": {"r²SCAN+rVV10": 0.4, "r²SCAN": -2.3, "PBEsol": 0.5, "LDA": 3.6, "HSE06": -7.8, "methods_agree_on_the_sign": "no"}, "the monoclinic phase's mean static permittivity": {"r²SCAN+rVV10": 0.4, "r²SCAN": 0.1, "PBEsol": 0.8, "LDA": 0.7, "HSE06": 0.4, "methods_agree_on_the_sign": "too close to tell"}}, "r²SCAN+rVV10_structure_of_the_polar_phase": {"cell_A": [[10.574, 0.0, 0.0], [0.0, 10.098, 0.0], [0.0, 0.0, 10.218]], "fractional_positions": {"Ge": "0.0228 0.0365 0.9623; 0.7560 0.5079 0.7143", "Zr": "0.9814 0.9890 0.5067; 0.0105 0.7537 0.7585; 0.0154 0.7576 0.2490; 0.9801 0.4826 0.9973; 0.9843 0.4951 0.5030; 0.0120 0.2658 0.7496; 0.0081 0.2617 0.2675; 0.7643 0.9792 0.7549; 0.7700 0.9933 0.2449; 0.7439 0.7595 0.0172; 0.7318 0.7643 0.4951; 0.7659 0.4888 0.2545; 0.7349 0.2529 0.0019; 0.7313 0.2540 0.5058; 0.4860 0.9853 0.9997; 0.4824 0.9924 0.4985; 0.5007 0.7581 0.7414; 0.5141 0.7550 0.2502; 0.4917 0.4860 0.0046; 0.4826 0.4881 0.5021; 0.5160 0.2555 0.7539; 0.5170 0.2550 0.2537; 0.2615 0.9885 0.7534; 0.2625 0.9868 0.2533; 0.2340 0.7528 0.0059; 0.2291 0.7576 0.5021; 0.2656 0.4931 0.7520; 0.2632 0.4886 0.2491; 0.2483 0.2597 0.9964; 0.2332 0.2562 0.5010", "O": "0.8540 0.8337 0.8688; 0.8808 0.8488 0.6251; 0.8652 0.8593 0.3788; 0.8757 0.8397 0.1354; 0.9453 0.5813 0.8223; 0.8120 0.5895 0.5546; 0.9337 0.5868 0.3210; 0.8148 0.5800 0.0679; 0.8848 0.3233 0.8910; 0.8755 0.3685 0.6368; 0.8656 0.3532 0.3852; 0.8852 0.3520 0.1362; 0.9390 0.0747 0.8058; 0.8142 0.0885 0.5773; 0.9324 0.0905 0.3262; 0.8137 0.0904 0.0769; 0.6120 0.8623 0.8752; 0.6295 0.8924 0.6264; 0.6110 0.8910 0.3756; 0.6325 0.8937 0.1261; 0.5678 0.6567 0.5736; 0.6831 0.6602 0.3166; 0.5716 0.6541 0.0709; 0.6058 0.3715 0.8875; 0.6307 0.3914 0.6270; 0.6154 0.3929 0.3787; 0.6362 0.3880 0.1315; 0.6775 0.1405 0.8292; 0.5640 0.1571 0.5734; 0.6808 0.1559 0.3282; 0.5604 0.1511 0.0790; 0.3604 0.8545 0.8744; 0.3789 0.8585 0.6245; 0.3630 0.8520 0.3761; 0.3888 0.8537 0.1236; 0.4457 0.5875 0.8231; 0.3200 0.5945 0.5775; 0.4315 0.5863 0.3205; 0.3180 0.5835 0.0722; 0.3658 0.3569 0.8738; 0.3821 0.3544 0.6265; 0.3625 0.3551 0.3757; 0.3871 0.3518 0.1258; 0.4267 0.0902 0.8262; 0.3124 0.0902 0.5755; 0.4287 0.0901 0.3257; 0.3058 0.0847 0.0711; 0.1104 0.8934 0.8851; 0.1302 0.8941 0.6309; 0.1128 0.8915 0.3814; 0.1461 0.8725 0.1390; 0.1885 0.6634 0.8207; 0.0648 0.6590 0.5753; 0.1826 0.6513 0.3300; 0.0723 0.6416 0.0785; 0.1242 0.3935 0.8758; 0.1337 0.3940 0.6273; 0.1141 0.3941 0.3781; 0.1325 0.3600 0.1256; 0.1726 0.1517 0.8322; 0.0614 0.1648 0.5672; 0.1782 0.1559 0.3191"}}, "notes_on_the_results": {"doubts": ["The methods disagree widely on the polar phase's e33, in C/m²: from -2.8 to -1.34.", "In HSE06 the tetragonal cell has distorted with the cell's own period, and only 62% of the Hf and Zr that could have eight bonds keep them. That can halve its permittivity. The other methods are in a less distorted form."]}, "run_times": ["one phase's search with PET-MAD, and its r²SCAN+rVV10 relaxations in our DFT code, 3 runs (96 atoms): 198 to 278 s each on 4 vCPUs (AMD EPYC).", "one phase's search with PET-MAD, and its r²SCAN+rVV10 relaxations in our DFT code, 3 runs (96 atoms): 180 to 266 s each on 8 vCPUs (AMD EPYC).", "r²SCAN+rVV10 single points in our DFT code with a vacancy on each distinct site, and relaxations with steps from PET-MAD, 6 runs (94 to 95 atoms): 1,065 to 2,123 s each on 8 vCPUs (AMD EPYC).", "r²SCAN+rVV10 relaxations and responses to fields and strains, for 3 phases, in our DFT code (94 atoms): 2,842 s on 16 vCPUs (AMD EPYC).", "the phases relaxed again in r²SCAN, in our DFT code, with steps from PET-MAD (94 atoms): 178 s on 8 vCPUs (AMD EPYC).", "r²SCAN relaxations and responses to fields and strains, for 3 phases, in our DFT code (94 atoms): 1,245 s on 16 vCPUs (AMD EPYC).", "the phases relaxed again in PBEsol, in our DFT code, with steps from PET-MAD (94 atoms): 184 s on 8 vCPUs (AMD EPYC).", "PBEsol relaxations and responses to fields and strains, for 3 phases, in our DFT code (94 atoms): 1,189 s on 16 vCPUs (AMD EPYC).", "the phases relaxed again in LDA, in our DFT code, with steps from PET-MAD (94 atoms): 220 s on 8 vCPUs (AMD EPYC).", "LDA relaxations and responses to fields and strains, for 3 phases, in our DFT code (94 atoms): 957 s on 16 vCPUs (AMD EPYC).", "HSE06 relaxations and responses to fields and strains, for 3 phases, in our DFT code (94 atoms): 347 s on one H200."]}